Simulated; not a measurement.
{"what": "The least recoil energy that knocks SiCl off a surface, as in sputtering and in the ion step of plasma atomic layer etching", "surface": "Si(100)-(2×1), with one Cl on each dimer atom", "kick": "It's given to the group SiCl, led by its Si, along the outward normal. All its atoms get the same velocity, whereas a real collision usually hits one. Of a recoil of the Si alone, only 44% would be the motion of the group as a whole, so its threshold could be quite different.", "series": "Other records change the material, its ending, the modifier, its coverage, the kicked atoms or the angle.", "method": "Born–Oppenheimer molecular dynamics in plane-wave PAW DFT, with r²SCAN in VASP, a cutoff of 400 eV and no dipole correction. It has a shifted 2×2 mesh, Gaussian smearing of 0.08 eV, whose free energy it follows, and the PAW files Cl, H and Si.", "search": "The kicked atoms are given one common velocity, and the rest start still, at 0 K. Velocity Verlet moves them on VASP's forces, with no thermostat and a time step that keeps each move under about 0.1 Å. As bonds stretch, the electrons are solved again from spin-polarised starts, and a lower state is taken. A trial near the threshold then goes back to about where that state became the lower. The energy that it still gains is added to the outward motion of the kicked atoms and their ligands. A trial ends once the leading atom has turned back, or has come clear, with whatever it carries, by 2.5 Å more than the covalent radii's sum and at least 4 Å, or by 0.8 Å less once it's over the whole slab and pulled by under 0.2 eV/Å. One that does neither in 1.6 ps or 700 steps, or that nears the slab's next image, counts as not leaving. One that is clear counts as leaving if it has energy to spare. That is its kinetic energy along the normal, less the binding that remains and the numerical drift of the total energy, of which a hot molecule, or one with atoms that weren't kicked, is charged only its rise's share. The binding comes from the slab and the fragment calculated apart, each neutral and as it stands. Kicks are tried until one that takes it off and one that doesn't lie within 6%. That assumes that a stronger kick never does less, which can fail where the atom runs into others or can take them with it. Where that seemed likely, a weaker kick was tried too.", "limits": "This is one site and one direction, and counts only the first flight. What leaves is taken to be neutral, and the electrons stay in their lowest state that was found. Their total spin is free to change, which a real flight may be too quick for, and would then cost more. There are no vibrations, which would spread the threshold, and no spin–orbit coupling, which would lower it for a heavy open-shell atom. It isn't the ion energy at which sputtering begins, since an ion passes on only part of its energy, and that has to be turned outwards.", "check_against_measurements": "Three thresholds in r²SCAN were checked against electron-beam damage. A threshold's largest part is the energy to free an atom, which was checked by 24 elements' cohesive energies, without zero-point or spin–orbit terms. In r²SCAN those are a mean of 0.36 eV (6%) off, and the differences between elements 0.51 eV (25%), of which 94% have the right sign. The three thresholds meet the marks that were set beforehand, but those differences miss theirs, of 20%, so a comparison between elemental solids is rough. Si's own cohesive energy is 4.67 eV, 0.2% over its sublimation enthalpy at 298 K (CODATA, 1989). Its bonds to other elements weren't checked.", "slab": "Cl₈H₁₆Si₅₆, over 118 Å². The slab was cut from the bulk crystal, with 7 atomic layers and an H-capped back. The lowest 2 layers and their H are held. Its lattice is r²SCAN+rVV10's, from our DFT code. Its free atoms were relaxed in r²SCAN in VASP, to a largest force of 0.03 eV/Å.", "threshold_in_r²SCAN": {"eV": 9.28, "between_eV": [9.028, 9.525], "found": "where the spare energy vanishes, by interpolation", "the_Si_leaves_just_above_it_as": "SiCl", "ratio_to_the_frozen_removal_energy": 1.49}, "the_kicked_atoms": {"about": "In r²SCAN, before the kick. Bonds are judged by distance, up to 1.25 times the covalent radii's sum, but none is counted between a compound's cations, and only one for an H on a non-metal. Bader's charges scatter by about 0.1 e between like atoms, and divide a bond between the host's own atoms unreliably.", "kicked_mass_Da": 63.5, "depth_of_the_Si_under_the_highest_atom_Å": 1.94, "bonds_to_the_rest_Å": {"Si–Si": [2.35, 2.36, 2.42]}, "bonds_within_the_group_Å": {"Si–Cl": [2.06]}, "Bader_charges_e": {"the_kicked_Si": 0.67, "the_whole_group": -0.06, "mean_of_the_atoms_that_hold_it": {"Si": 0.28}}, "the_slab's_gap_on_these_k_points_eV": 1.54}, "frozen_removal_energy": {"about": "The energy to take the kicked atoms far away with every atom frozen, theirs and the slab's, as single points on the r²SCAN structure. The slab and the free atoms are each neutral, and each the lowest that a few starting spins led to. The other methods start from r²SCAN's electronic states, and only rVV10 has long-range dispersion. Nothing relaxes, so it's more than a desorption energy.", "eV": {"r²SCAN": 6.23, "r²SCAN+rVV10": 6.5, "PBEsol": 6.16, "RPBE": 5.38, "HSE06": 6.27}, "the_methods": "agree that it costs energy", "spread_eV": 1.12, "spread_%_of_r²SCAN's": 18.0, "moments_in_r²SCAN_μB": {"free SiCl": 1, "the slab that is left": 1.0}}, "trials_in_r²SCAN": [{"kick_eV": 9.028, "outcome": "SiCl comes clear, but would fall back", "after_fs": 225, "steps_calculated": 73, "highest_rise_of_the_group's_centre_Å": 3.85, "kinetic_energy_along_the_normal_eV": 0.02, "binding_that_remains_eV": 0.19, "spare_eV": -0.26, "gained_by_changes_of_spin_state_eV": 0.01, "drift_of_the_total_energy_%_of_the_kick": 1.7}, {"kick_eV": 9.525, "outcome": "SiCl leaves", "after_fs": 177, "steps_calculated": 65, "highest_rise_of_the_group's_centre_Å": 4.31, "kinetic_energy_along_the_normal_eV": 0.51, "binding_that_remains_eV": 0.2, "spare_eV": 0.25, "gained_by_changes_of_spin_state_eV": 0.04, "drift_of_the_total_energy_%_of_the_kick": 0.9}], "the_slowest_flight_that_left": {"about": "In r²SCAN, after the kick of 9.525 eV. The rise, the kinetic energy and the pull are along the normal, for the centre of mass of the kicked atoms with any ligands that hung on them, less any that have broken away. Their moment is that within the PAW spheres, which hold only part of it.", "columns": ["fs", "rise_Å", "kinetic_energy_eV", "the_cell's_potential_energy_eV", "pull_back_eV_per_Å", "moment_μB"], "rows": [[9.72, 0.51, 8.56, 0.94, 3.43, 0.0], [20.2, 1.01, 6.45, 2.77, 4.71, 0.0], [33.86, 1.55, 3.97, 4.8, 3.84, 0.0], [50.64, 2.07, 2.57, 6.03, 1.79, 0.0], [69.3, 2.55, 1.84, 6.54, 1.45, 0.0], [91.64, 3.03, 1.25, 6.56, 1.03, 0.0], [120.16, 3.53, 0.83, 7.16, 0.68, 0.16], [153.35, 4.01, 0.59, 7.28, 0.34, 0.24]], "hardest_pull_eV_per_Å": 4.8, "at_a_rise_of_Å": 1.17, "as_SiCl_comes_clear": {"angle_from_the_normal_deg": 31, "kinetic_energy_of_its_sideways_motion_eV": 0.18, "kinetic_energy_of_its_rotation_and_vibration_eV": 0.52, "kinetic_energy_of_the_slab_eV": 1.09, "largest_move_of_an_atom_of_the_slab_Å": 1.08}}, "tests_of_the_method": {"The frozen removal energy in r²SCAN on a Γ-centred 3×3 mesh": {"eV": 6.23, "difference_eV": 0.0, "difference_%": 0.0}}, "structure": {"about": "In Å, with atoms counted from 0.", "cell": [[10.872, 0.0, 0.0], [0.0, 10.872, 0.0], [0.0, 0.0, 24.9]], "symbols": ["Si", "Si", "Si", "Si", "Si", "Si", "Si", "Si", "Si", "Si", "Si", "Si", "Si", "Si", "Si", "Si", "Si", "Si", "Si", "Si", "Si", "Si", "Si", "Si", "Si", "Si", "Si", "Si", "Si", "Si", "Si", "Si", "Si", "Si", "Si", "Si", "Si", "Si", "Si", "Si", "Si", "Si", "Si", "Si", "Si", "Si", "Si", "Si", "Si", "Si", "Si", "Si", "Si", "Si", "Si", "Si", "H", "H", "H", "H", "H", "H", "H", "H", "H", "H", "H", "H", "H", "H", "H", "H", "Cl", "Cl", "Cl", "Cl", "Cl", "Cl", "Cl", "Cl"], "positions": [[5.436, 5.436, 2.927], [8.154, 8.154, 2.927], [5.436, 0.0, 2.927], [8.154, 2.718, 2.927], [0.0, 5.436, 2.927], [2.718, 8.154, 2.927], [0.0, 0.0, 2.927], [2.718, 2.718, 2.927], [9.513, 6.795, 4.286], [1.359, 9.513, 4.286], [9.513, 1.359, 4.286], [1.359, 4.077, 4.286], [4.077, 6.795, 4.286], [6.795, 9.513, 4.286], [4.077, 1.359, 4.286], [6.795, 4.077, 4.286], [8.175, 5.414, 5.643], [0.022, 8.132, 5.643], [8.132, 0.022, 5.643], [10.85, 2.74, 5.643], [2.696, 5.458, 5.643], [5.414, 8.175, 5.643], [2.74, 10.85, 5.643], [5.458, 2.696, 5.643], [1.359, 6.794, 7.078], [4.077, 9.513, 7.078], [1.359, 1.359, 6.923], [4.077, 4.077, 6.922], [6.794, 6.795, 6.923], [9.512, 9.513, 6.923], [6.795, 1.359, 7.078], [9.513, 4.077, 7.078], [0.0, 5.436, 8.475], [2.718, 8.153, 8.475], [0.0, 0.0, 8.245], [2.718, 2.718, 8.245], [5.436, 5.436, 8.244], [8.154, 8.154, 8.244], [5.436, 0.0, 8.475], [8.153, 2.718, 8.474], [4.143, 6.729, 9.726], [6.861, 9.447, 9.726], [4.011, 1.424, 9.725], [6.729, 4.142, 9.725], [9.447, 6.86, 9.725], [1.293, 9.578, 9.725], [9.579, 1.294, 9.726], [1.425, 4.011, 9.726], [3.222, 4.932, 10.939], [5.94, 7.65, 10.94], [2.215, 0.503, 10.938], [4.933, 3.221, 10.939], [7.651, 5.939, 10.938], [10.368, 8.657, 10.938], [8.658, 10.368, 10.939], [0.504, 2.214, 10.939], [4.63, 4.63, 2.004], [6.241, 6.241, 2.004], [7.348, 7.348, 2.004], [8.959, 8.959, 2.004], [4.632, 10.068, 2.0], [6.24, 0.804, 2.0], [7.35, 1.914, 2.0], [8.958, 3.522, 2.0], [0.804, 6.24, 2.0], [10.068, 4.632, 2.0], [3.522, 8.958, 2.0], [1.914, 7.35, 2.0], [0.805, 0.805, 2.004], [10.066, 10.066, 2.004], [1.913, 1.913, 2.004], [3.523, 3.523, 2.004], [2.724, 5.429, 12.874], [5.442, 8.145, 12.875], [2.713, 0.004, 12.873], [5.432, 2.723, 12.873], [8.149, 5.441, 12.872], [10.866, 8.158, 12.872], [8.159, 10.867, 12.873], [0.009, 2.711, 12.874]], "held_atoms": [0, 1, 2, 3, 4, 5, 6, 7, 8, 9, 10, 11, 12, 13, 14, 15, 56, 57, 58, 59, 60, 61, 62, 63, 64, 65, 66, 67, 68, 69, 70, 71], "kicked_atoms": [48, 72], "direction_of_the_kick": [0, 0, 1], "moves_of_over_0.2_Å_by_the_end_of_the_trial_at_9.525_eV": {"Si 38": [-0.02, 0.04, 0.2], "Si 39": [-0.04, 0.02, 0.2], "Si 40": [-0.36, -0.19, -0.1], "Si 41": [-0.15, -0.07, 0.21], "Si 42": [0.09, 0.05, 0.3], "Si 43": [-0.06, -0.09, 0.3], "Si 44": [-0.17, 0.09, 0.1], "Si 45": [-0.09, 0.17, 0.1], "Si 46": [0.06, 0.14, 0.21], "Si 47": [0.19, 0.35, -0.09], "Si 48": [-0.28, 0.29, 4.6], "Si 49": [-0.33, -0.15, 0.07], "Si 50": [-0.02, 0.17, 0.12], "Si 51": [0.27, -0.27, 0.61], "Si 52": [-0.17, 0.02, 0.12], "Si 55": [0.14, 0.33, 0.08], "Cl 72": [1.12, -1.12, 4.09], "Cl 75": [0.74, -0.75, 0.23], "Cl 78": [0.27, -0.28, 0.18]}}, "run_times": ["r²SCAN relaxation in VASP (80 atoms): 709 s on 32 vCPUs (AMD EPYC).", "single point in VASP (r²SCAN), 6 runs (78 to 80 atoms): 67 to 535 s each on 32 vCPUs (AMD EPYC).", "single points of a free atom or molecule in VASP, in several spin states (r²SCAN), 3 runs (2 atoms): 39 to 83 s each on 16 vCPUs (AMD EPYC).", "a leg of a r²SCAN trajectory in VASP, 4 runs (80 atoms): 1,813 to 4,620 s each on 32 vCPUs (AMD EPYC).", "single points in VASP (r²SCAN, r²SCAN+rVV10, PBEsol, RPBE), 2 runs (78 to 80 atoms): 222 to 1,051 s each on 32 vCPUs (AMD EPYC).", "single points of a free atom or molecule in VASP, in several spin states (r²SCAN, r²SCAN+rVV10, PBEsol, RPBE) (2 atoms): 73 s on 16 vCPUs (AMD EPYC).", "r²SCAN single point in VASP, with Bader's charges by critic2 (80 atoms): 101 s on 32 vCPUs (AMD EPYC).", "single points in VASP (r²SCAN, HSE06), 2 runs (78 to 80 atoms): 1,000 to 1,358 s each on 32 vCPUs (AMD EPYC, Intel Xeon).", "single points of a free atom or molecule in VASP, in several spin states (r²SCAN, HSE06) (2 atoms): 50 s on 16 vCPUs (AMD EPYC)."]}